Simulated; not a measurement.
{"formula": "C10H14N8O4S2", "space_group": "P2_1/c", "property": "band gap", "method": {"name": "HSE06, without phonons or spin–orbit coupling, but for the values that name the coupling", "program": "dft", "known_error": "In our tests on crystals of molecules or rare-gas atoms, HSE06's gap was 2 to 4.6 eV narrower than our G₀W₀'s and 3.8 narrower than one measured band gap, though 0.3 above one edge of absorption."}, "notes": ["Coordinates of k are in the reciprocal axes of the conventional cell."], "values": {"band_gap_eV": 4.99, "gap_type": "direct", "valence_top_at": "zone-boundary point k = (0.5, 0, 0)", "conduction_bottom_at": "zone-boundary point k = (0.5, 0, 0)", "least_direct_gap_eV": 4.99, "band_gap_with_spin_orbit_eV": 4.99}, "structure": {"cell": {"a": 6.108, "b": 11.164, "c": 10.744, "beta": 93.08}, "sites": [["C", "4e", 0.0303, 0.2206, 0.4942], ["C", "4e", 0.2488, 0.5987, 0.0081], ["C", "4e", 0.3207, 0.0551, 0.1563], ["C", "4e", 0.3888, 0.1596, 0.0785], ["C", "4e", 0.4537, 0.5379, 0.0511], ["H", "4e", 0.0957, 0.7135, 0.2518], ["H", "4e", 0.1479, 0.0076, 0.2939], ["H", "4e", 0.2748, 0.6925, 0.6913], ["H", "4e", 0.3835, 0.2433, 0.1304], ["H", "4e", 0.4209, 0.0169, 0.6326], ["H", "4e", 0.429, 0.1065, 0.4163], ["H", "4e", 0.4495, 0.6417, 0.4546], ["O", "4e", 0.1641, 0.0787, 0.2316], ["O", "4e", 0.4067, 0.5434, 0.6483], ["N", "4e", 0.0445, 0.1614, 0.5999], ["N", "4e", 0.1339, 0.5847, 0.9023], ["N", "4e", 0.151, 0.6839, 0.0765], ["N", "4e", 0.2246, 0.7201, 0.1957], ["S", "4e", 0.2074, 0.1726, 0.9388]], "relaxed_in": "r²SCAN+rVV10", "starting_structure": "a measured one from the Crystallography Open Database"}, "ground_state": {"method": "r²SCAN+rVV10", "program": "dft", "energy_above_hull_meV_per_atom": 243, "band_gap_eV": 3.99, "magnetic_order": "none"}, "notes_on_the_results": {"notes": ["Spin–orbit coupling doesn't change the gap in r²SCAN on this structure, and so is taken not to change HSE06's.", "The remaining notes are on the crystal's structure and ground state.", "Its volume ends 6% smaller than in the measured structure from which it began. The calculation leaves out thermal and zero-point expansion."]}, "run_times": {"this_property": ["HSE06 single point with band energies (76 atoms, 12 k-points, bands at 7 k-points): 41 s on 32 vCPUs (Intel Xeon).", "r²SCAN single point, 2 runs (76 atoms): 15 s (16 k-points) and 33 s (54 k-points) on 16 vCPUs (Intel Xeon).", "r²SCAN single point with band energies, 3 runs (76 atoms, 16 k-points): from 27 s (bands at 26 k-points) to 85 s (bands at 64 k-points) on 16 vCPUs (Intel Xeon), summing to 2.7 min.", "r²SCAN+SOC single point with band energies (76 atoms, 16 k-points, with a search for the band edges over many further k-points): 52 s on 16 vCPUs (Intel Xeon).", "Together these used 91 vCPU-minutes.", "Of these, the runs added for a study of the band edges with spin–orbit coupling (methods run: r²SCAN, r²SCAN+SOC) used 70 vCPU-minutes.", "A calculation may also rest on runs that weren't added for it."]}}